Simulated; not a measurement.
{"formula": "Co2RuZnC", "space_group": "P4/mmm", "property": "relaxed structure and formation energy", "method": {"name": "r²SCAN", "program": "dft", "known_error": "On magnetic metals in our tests, it missed measured formation enthalpies by 0.08 eV per atom and volumes by 2% on average. Its competing phases and elements may have used any of our builds. Put on one zero, their energies agreed within 0.13 meV per atom in nine of ten, but about one magnetic run in fifty ended in another state."}, "notes": ["A learned potential took the relaxation's first steps, and DFT finished it. No distortion of lower symmetry was looked for, except any that an order of spins or orbitals brings, so the crystal may be unstable against one.", "The hull is built from a list of measured and predicted phases of these elements, in the same method. Most of those were relaxed by a learned potential and then loosely by DFT, which in a few left the potential's cell as it was.", "In our tests the cohesive energies of 22 transition metals missed by 0.4 eV per atom on average, and a compound carries its elements' errors in proportion.", "The states at the Fermi level are averaged over about 0.1 eV.", "Our list of phases has no other structure of this formula, so none was compared.", "r²SCAN puts the magnetic metals Cr, Fe and Co too low in energy beside many of their compounds, so one that has been made can seem unstable, most of all where that element is among its competing phases. In our tests, the formation energies of CoSb, Co₂P, Zr₂Co, HfCo₂, FeGe, FeSi and Cr₃Si lay about 0.1 to 0.2 eV per atom above measured ones, but those of Pt's alloys with Cr or Fe (CrPt₃, FePt, FePt₃ and Fe₃Pt) lay about as far below.", "r²SCAN can give a metal moments that are too large, or that the real one lacks, and can choose the wrong order."], "structure": {"cell": {"a": 3.764, "c": 3.969}, "sites": [["Co", "2e", 0, 0.5, 0.5], ["Ru", "1a", 0, 0, 0], ["Zn", "1c", 0.5, 0.5, 0], ["C", "1b", 0, 0, 0.5]], "relaxed_in": "r²SCAN", "before_relaxation": {"source": "a calculated one from the Alexandria database", "space_group": "P4/mmm", "cell": {"a": 3.781, "c": 3.999}, "sites": [["Co", "2e", 0, 0.5, 0.5], ["Ru", "1a", 0, 0, 0], ["Zn", "1c", 0.5, 0.5, 0], ["C", "1b", 0, 0, 0.5]]}}, "values": {"formation_energy_eV_per_atom": 0.101, "energy_above_hull_meV_per_atom": 148, "cohesive_energy_eV_per_atom": 4.87, "band_gap_eV": 0.0, "states_at_fermi_level_per_eV_per_atom": 0.54, "unenhanced_sommerfeld_coefficient_mJ_per_K2_per_mol_of_atoms": 1.28, "density_g_per_cm3": 8.75, "volume_Å3_per_atom": 11.25, "magnetic_order": "antiferromagnetic", "kind_of_order_is_decided_in_this_method": true, "net_moment_μB_per_formula_unit": 0.0, "dimensions_of_bonding": 3, "is_polar": false, "nearest_neighbours_Å": {"Co–C": 1.88, "Ru–C": 1.98, "Ru–Zn": 2.66}, "neighbours": {"Co": "2 C at 1.88 Å (180° apart), 4 Co at 2.66 Å, 4 Ru at 2.73 Å and 4 Zn at 2.73 Å", "Ru": "2 C at 1.98 Å (180° apart), 4 Zn at 2.66 Å and 8 Co at 2.73 Å", "Zn": "4 Ru at 2.66 Å and 8 Co at 2.73 Å [cuboctahedron]", "C": "4 Co at 1.88 Å and 2 Ru at 1.98 Å [CCo₄Ru₂ octahedron]"}, "shortest_distances_of_other_pairs_Å": {"Ru–Ru": 3.76, "Zn–Zn": 3.76}, "lowest_mixture_of_other_formulas": [{"formula": "Co", "share_of_atoms": 0.4}, {"formula": "RuZn3", "space_group": "I4/mmm", "share_of_atoms": 0.267, "formation_energy_eV_per_atom": -0.175, "structure_is_from": "the Materials Project"}, {"formula": "C", "share_of_atoms": 0.2}, {"formula": "Ru", "share_of_atoms": 0.133}], "energy_above_that_mixture_meV_per_atom": 148}, "notes_on_the_results": {"notes": ["The formation energy is relative to ferromagnetic fcc Co (lower in r²SCAN than its usual form), hcp Ru, hcp Zn and graphite."]}, "run_times": {"relaxation_and_ground_state": ["The learned potential PET-OMat, first guess at the structure, which DFT may not use (5 atoms): 7 s on 4 vCPUs (AMD EPYC).", "r²SCAN single point, 13 runs: from 5 s (5 atoms, 768 k-points, light settings) to 35 s (10 atoms, 784 k-points, spin-polarised) on 4 vCPUs, summing to 3.2 min.", "r²SCAN single point, 3 runs (20 atoms, spin-polarised, light settings): from 14 s (192 k-points) to 18 s (256 k-points) on 16 vCPUs (AMD EPYC), summing to 47 s.", "r²SCAN relaxation (5 atoms, 686 k-points, spin-polarised, 6 steps): 21 s on 4 vCPUs (AMD EPYC).", "r²SCAN relaxation, 5 runs (spin-polarised): from 12 s (5 atoms, 1,458 k-points, 4 steps) to 24 s (20 atoms, 192 k-points, 7 steps) on 16 vCPUs (AMD EPYC), summing to 81 s.", "r²SCAN single point with band energies (10 atoms, 784 k-points, bands at 205 k-points, spin-polarised): 24 s on 16 vCPUs (Intel Xeon).", "Together these used 55 vCPU-minutes."]}}